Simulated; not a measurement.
{"material": "amorphous Si₇₅Al₁₆B₉ oxynitride with 55% N", "nominal_atomic_percent": {"Al": 6.48, "B": 3.64, "N": 32.74, "O": 26.79, "Si": 30.36}, "how_its_cells_were_made": "The learned potential PET-MAD-S 1.6 cooled 6 melts of about 100 atoms (starting temperature 3700 to 4300 K) at 100 to 120 K/ps, with its pressure corrected to DFT's, to 45% of their starting temperature, and then to 300 K in a few ps. VASP, in r²SCAN+rVV10 without spin, then relaxed each glass's atoms and volume at 0 K. Springs kept the hot anions from pairing. So fast a quench leaves more disorder than a real glass has, and the composition may really crystallise or unmix.", "cell": "Number 4 of 6. One cell's values scatter about the glass's.", "atoms_in_the_cell": {"Al": 7, "B": 3, "N": 34, "O": 28, "Si": 32}, "structure": {"method": "A learned potential's quench, last relaxed in r²SCAN+rVV10 by our DFT code.", "cubic_cell_side_angstrom": 10.89, "positions_angstrom": {"Al": [[9.19, 10.33, 3.77], [6.84, 2.27, 0.9], [7.49, 1.95, 6.33], [9.97, 7.63, 2.51], [1.76, 2.32, 2.24], [6.43, 5.78, 2.99], [3.5, 8.97, 2.43]], "B": [[1.38, 6.75, 1.16], [9.68, 8.69, 5.27], [6.53, 4.14, 7.74]], "N": [[2.69, 4.06, 1.66], [9.05, 8.3, 3.99], [5.15, 3.02, 0.47], [3.17, 5.39, 4.47], [1.56, 2.25, 4.11], [2.67, 6.75, 1.83], [0.04, 1.28, 6.29], [4.19, 5.68, 10.56], [9.95, 9.6, 2.0], [4.84, 5.47, 2.1], [7.18, 10.06, 3.99], [10.37, 3.68, 7.6], [7.23, 7.51, 5.85], [8.46, 0.85, 7.57], [9.19, 2.67, 9.92], [4.03, 2.3, 8.64], [5.79, 6.83, 8.31], [7.76, 3.31, 7.8], [5.97, 4.83, 6.55], [3.51, 5.02, 7.88], [8.37, 2.88, 1.87], [9.8, 3.42, 4.7], [5.87, 4.22, 9.01], [0.73, 5.68, 0.44], [4.63, 8.41, 0.96], [0.36, 2.83, 1.1], [8.36, 7.87, 8.25], [4.43, 6.73, 6.05], [0.97, 10.36, 10.84], [10.52, 9.96, 8.26], [7.1, 9.85, 1.22], [6.7, 1.62, 9.98], [10.18, 7.65, 6.11], [9.53, 10.03, 5.57]], "O": [[6.57, 7.44, 3.21], [8.89, 9.39, 10.29], [4.66, 10.4, 2.72], [2.05, 3.75, 9.93], [6.15, 9.28, 9.55], [3.92, 3.25, 5.9], [9.16, 0.77, 0.63], [0.69, 1.44, 8.91], [7.52, 2.2, 4.61], [10.07, 0.99, 3.61], [4.2, 2.01, 3.77], [0.24, 6.77, 3.57], [8.84, 5.46, 6.61], [5.87, 1.54, 6.79], [0.65, 7.91, 1.2], [3.05, 1.3, 1.58], [10.58, 7.5, 9.69], [3.31, 0.99, 6.09], [6.88, 7.37, 10.73], [3.88, 8.17, 3.88], [9.26, 6.7, 1.16], [9.29, 5.29, 9.69], [1.86, 7.59, 5.49], [1.94, 9.74, 2.42], [1.91, 3.0, 7.32], [7.51, 4.67, 3.62], [6.04, 1.21, 2.16], [0.5, 5.3, 5.78]], "Si": [[6.86, 7.84, 9.12], [6.37, 10.47, 2.64], [10.81, 1.95, 4.68], [1.33, 4.1, 0.46], [5.41, 2.68, 9.67], [0.48, 6.8, 5.17], [3.04, 2.12, 4.91], [9.6, 2.37, 0.74], [0.73, 9.58, 1.38], [3.14, 5.37, 2.82], [4.79, 5.56, 8.94], [4.36, 1.14, 2.44], [8.01, 1.81, 8.93], [6.14, 8.81, 0.24], [4.17, 4.97, 6.19], [8.7, 7.09, 6.72], [4.18, 6.81, 0.94], [9.65, 8.67, 9.05], [10.05, 4.46, 6.08], [7.38, 8.34, 4.3], [9.83, 0.05, 6.93], [5.97, 6.6, 6.6], [8.8, 10.1, 0.83], [10.09, 6.31, 10.72], [0.48, 2.32, 7.55], [2.83, 3.59, 8.51], [3.3, 7.13, 4.93], [9.19, 3.95, 8.79], [0.5, 10.83, 9.42], [4.29, 4.35, 0.83], [4.36, 1.87, 7.01], [8.33, 3.25, 3.64]]}}, "density": {"method": "The volume that VASP's r²SCAN+rVV10 gave after the learned potential's quench.", "known_error": "It was 4% from the measured density (root mean square) in 45 oxide glasses and dense films.", "g_per_cm3": 2.63}, "thermal_conductivity": {"method": "Calculated by the harmonic theory of Allen and Feldman, in r²SCAN+rVV10 without spin, by our plane-wave PAW DFT code. That relaxed the cell's atoms again at its volume, to 0.003 eV/Å, and found its force constants by perturbation theory, at 500 eV and Γ. They were interpolated to 4×4×4 wavevectors, with the long-ranged forces of the Born charges. A mode's diffusivity sums its couplings to the others by the heat flux, and we gave that sum's delta function a Gaussian's standard deviation of 1.7 meV, which is four spacings of the lower half of the modes. The modes have Bose–Einstein statistics, and the structure is frozen at every temperature. Anharmonicity, the long free paths of sound waves, any electrons' heat and a film's interfaces are left out.", "known_error": "It usually reads low, and it failed its check on films. For about 55 bulk oxide glasses at room temperature, it gave a median 0.8 of the measured value, and 0.65 to 1.1 for eight in ten. About a quarter of those were measured as diffusivities, which we multiplied by our own heat capacities. For 19 oxide and nitride films the median was 0.8 too, but that range was 0.5 to 1.6, and it predicted the changes between one laboratory's films no better than assuming none. In–Zn and In–Ga–Zn oxides read 0.45 to 0.75, and no oxide of Hf or Zr could be checked. Other temperatures are nearly unchecked, and the cold values can be much lower still, as Si₃N₄'s was at 100 K.", "at_300_k_w_per_m_k": 1.09, "along_x_y_and_z_at_300_k_w_per_m_k": [1.1, 0.991, 1.17], "by_temperature_w_per_m_k": {"100 K": 0.435, "150 K": 0.673, "200 K": 0.853, "250 K": 0.986, "300 K": 1.09, "400 K": 1.22, "500 K": 1.31, "600 K": 1.36}}, "dielectric_response": {"method": "Perturbation theory in r²SCAN+rVV10 by our DFT code, on a shifted 2×2×2 mesh, with the ions' part from the harmonic modes at Γ. One soft mode can dominate that part in a cell.", "known_error": "These weren't themselves checked against measurements. In 356 oxide cells both constants were a median 2% above those of a method in VASP, whose static constant erred by about 25% against measured oxides. That one was 1.6 to 1.8 times too high for five of nine films with much La or Zr, and only 0.4 to 0.6 of the four highest measured constants, those of Nb₂O₅, SrTa₂O₆, LaLuO₃ and a bismuth borate.", "electronic_dielectric_constant": 3.1, "static_dielectric_constant": 6.51, "mean_born_charges_e": {"Al": 2.77, "B": 1.99, "N": -2.19, "O": -1.84, "Si": 3.14}}, "run_times": ["r²SCAN+rVV10 relaxation, perturbation theory with a field and Allen–Feldman sums in our DFT code (104 atoms): 387 s on 16 vCPUs (AMD EPYC)."]}